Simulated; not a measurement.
{"formula": "K2MgHf2Te6", "space_group": "C2/m", "property": "orbital make-up of the electronic states", "method": {"name": "r²SCAN+rVV10, with Löwdin's projections of the states", "program": "our DFT code", "known_error": "In our tests on 61 crystals, our DFT code and VASP agreed within 0.05 eV on a centre and 1 point on a share nine times in ten, but another choice of orbitals often changes a share by 10 to 60% of itself, and typically moves a centre by 0.1 eV, or by 0.3 for an early metal's d and 0.7 for a metal's p."}, "notes": ["Our DFT code projects the states on free atoms' orbitals, made orthogonal by Löwdin's method, and our own script averages over energy, so counts and shares are approximate.", "A shell's centre is the mean energy of the middle 80% of its filled states, over all its element's atoms, and its marks are the means around their 10% and 90% points. Its count includes its share of the bonds, so a formally empty shell has one too.", "Energies are from the valence-band top, and states are counted down to −17 eV. A shell may have gaps between its marks, so its centre is a mean and needn't be a level. Weight in a distant band can pull a mark far out, and the centre too.", "The shares of the highest filled and the lowest empty state are means over any states that are degenerate with them. Those within 0.3 eV can differ, since a flatter band nearby can outweigh that state.", "The rest of the states lies in shells that aren't named, such as most elements' outer s, or in no orbital, as between the atoms. Most metals' empty p shells aren't projected on, so their neighbours' counts and shares take in part of that weight.", "These states are calculated without spin–orbit coupling, which would split Hf 5d and Te 5p.", "The remaining notes are on the crystal's structure and ground state.", "Without spin–orbit coupling, a narrow gap in r²SCAN+rVV10 of a compound of Sb, Te, Hg or Tl can be too wide as well as too narrow.", "With spin–orbit coupling a gap in r²SCAN+rVV10 is usually too narrow, so it needn't be nearer the real one than the gap without."], "structure": {"cell": {"a": 7.215, "b": 12.526, "c": 8.59, "beta": 106}, "sites": [["K", "4g", 0, 0.1635, 0], ["Mg", "2c", 0, 0, 0.5], ["Hf", "4h", 0, 0.3323, 0.5], ["Te", "4i", 0.2799, 0, 0.2996], ["Te", "8j", 0.2368, 0.1691, 0.7001]], "relaxed_in": "r²SCAN+rVV10", "starting_structure": "a calculated one from the Alexandria database"}, "values": {"filled_shells": {"K 3p": {"electrons_per_atom": 6.0, "centre_eV": -14.43, "lower_mark_eV": -14.5, "upper_mark_eV": -14.4}, "Hf 5d": {"electrons_per_atom": 2.7, "centre_eV": null, "lower_mark_eV": null, "upper_mark_eV": -1.5}, "Te 5s": {"electrons_per_atom": 1.8, "centre_eV": -10.78, "lower_mark_eV": -11.4, "upper_mark_eV": -9.2}, "Te 5p": {"electrons_per_atom": 4.8, "centre_eV": -2.34, "lower_mark_eV": -4.0, "upper_mark_eV": -0.9}}, "shares_within_0.3_eV_of_the_valence_band_top_percent": {"Te 5p": 94, "Hf 5d": 4, "the rest": 2}, "shares_within_0.3_eV_of_the_conduction_band_bottom_percent": {"Hf 5d": 72, "Te 5p": 13, "Te 5s": 1, "the rest": 15}, "shares_of_the_highest_filled_state_percent": {"Te 5p": 98, "the rest": 2}, "shares_of_the_lowest_empty_state_percent": {"Hf 5d": 72, "Te 5p": 11, "Te 5s": 1, "the rest": 16}}, "ground_state": {"method": "r²SCAN+rVV10", "program": "our DFT code", "energy_above_hull_meV_per_atom": 3, "magnetic_order": "none"}, "notes_on_the_results": {"notes": ["Part of Hf 5d lies far down, among the s bands, which pull its lower mark down to −8.7 eV, and can pull its centre too, which comes out at −3.07 eV, so neither is given as a value.", "The highest energy at which K 3p holds most of the states is −14.33 eV, and the next band begins 0.95 eV above that."]}, "run_times": {"this_property": ["Our DFT code, r²SCAN+rVV10 single point with density of states (11 atoms, 100 k-points, 567-point k-mesh for the density of states): 1.9 min on 16 vCPUs (Intel Xeon)."]}}